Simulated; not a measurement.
{"formula": "Ca2AlSbO6", "space_group": "P2_1/c", "property": "relaxed structure and formation energy", "method": {"name": "r²SCAN", "program": "dft", "known_error": "On oxides and halides in our tests, it missed measured formation enthalpies by 0.07 eV per atom and volumes by 1% on average. Its competing phases and elements may have used any of our builds. Put on one zero, their energies agreed within 0.13 meV per atom in nine of ten, but about one magnetic run in fifty ended in another state."}, "notes": ["A learned potential took the relaxation's first steps, and DFT finished it. No distortion of lower symmetry was looked for, except any that an order of spins or orbitals brings, so the crystal may be unstable against one.", "The values with spin–orbit coupling rest on a further run, with no atom moved. All the others leave it out.", "The hull is built from a list of measured and predicted phases of these elements, in the same method. Most of those were relaxed by a learned potential and then loosely by DFT, which in a few left the potential's cell as it was.", "A label such as O1 counts that element's sites, in the structure's order.", "The formation energy is relative to fcc Ca, fcc Al, rhombohedral Sb and O₂ molecules.", "Our list of phases has no other structure of this formula, so none was compared.", "The gap in r²SCAN is typically 20 to 30% too narrow, by our tests."], "values": {"formation_energy_eV_per_atom": -2.798, "energy_above_hull_meV_per_atom": 0, "cohesive_energy_eV_per_atom": 5.53, "band_gap_eV": 4.13, "gap_is_direct": false, "least_direct_gap_eV": 4.23, "density_g_per_cm3": 4.9, "volume_Å3_per_atom": 11.02, "magnetic_order": "none", "formation_energy_with_spin_orbit_eV_per_atom": -2.794, "band_gap_with_spin_orbit_eV": 4.13, "least_direct_gap_with_spin_orbit_eV": 4.24, "dimensions_of_bonding": 3, "is_polar": false, "nearest_neighbours_Å": {"Al–O": 1.92, "Sb–O": 1.98, "Ca–O": 2.34}, "neighbours": {"Ca": "10 O (8 at 2.34 to 2.67 and 2 at 3.05 to 3.06 Å) [2 more O at 3.25 to 3.26 Å]", "Al": "6 O at 1.92 Å [AlO₆ octahedron]", "Sb": "6 O at 1.98 Å [SbO₆ octahedron]", "O1": "1 Al at 1.92 Å, 1 Sb at 1.98 Å (Al–O–Sb 155°) and 3 Ca (1 at 2.36, 1 at 2.58 and 1 at 2.65 Å)", "O2": "1 Al at 1.92 Å, 1 Sb at 1.98 Å (Al–O–Sb 155°) and 3 Ca (1 at 2.36, 1 at 2.58 and 1 at 2.67 Å)", "O3": "1 Al at 1.92 Å, 1 Sb at 1.98 Å (Al–O–Sb 155°) and 4 Ca (2 at 2.34 to 2.44 and 2 at 3.05 to 3.06 Å)"}, "shortest_distances_of_other_pairs_Å": {"Ca–Al": 3.13, "Ca–Sb": 3.14, "Ca–Ca": 3.74, "Al–Sb": 3.8}, "lowest_mixture_of_other_formulas": [{"formula": "Ca2Sb2O7", "space_group": "Imma", "share_of_atoms": 0.55, "formation_energy_eV_per_atom": -2.36, "structure_is_from": "the Materials Project"}, {"formula": "Ca2Al2O5", "space_group": "Ima2", "share_of_atoms": 0.45, "formation_energy_eV_per_atom": -3.308, "structure_is_from": "the Materials Project"}], "energy_above_that_mixture_meV_per_atom": -11}, "structure": {"cell": {"a": 5.354, "b": 5.417, "c": 9.285, "beta": 125.07}, "sites": [["Ca", "4e", 0.2407, 0.0394, 0.7493], ["Al", "2a", 0, 0, 0], ["Sb", "2d", 0.5, 0, 0.5], ["O", "4e", 0.1662, 0.2148, 0.4601], ["O", "4e", 0.2464, 0.7075, 0.4603], ["O", "4e", 0.322, 0.0185, 0.2457]], "relaxed_in": "r²SCAN", "before_relaxation": {"source": "a calculated one from the Alexandria database", "space_group": "P2_1/c", "cell": {"a": 5.408, "b": 5.483, "c": 9.386, "beta": 125.04}, "sites": [["Ca", "4e", 0.2398, 0.0413, 0.7493], ["Al", "2a", 0, 0, 0], ["Sb", "2d", 0.5, 0, 0.5], ["O", "4e", 0.1628, 0.2141, 0.4586], ["O", "4e", 0.2459, 0.706, 0.4588], ["O", "4e", 0.3242, 0.0209, 0.2453]]}}, "notes_on_the_results": {"notes": ["Through its 10 O, Ca shares faces with 2 Ca, 2 Al and 2 Sb, edges with 4 Ca, 2 Al and 2 Sb, and corners with 8 Ca. Through its 6 O, Al shares faces with 4 Ca, edges with 4 Ca, and corners with 6 Sb. Through its 6 O, Sb shares faces with 4 Ca, edges with 4 Ca, and corners with 6 Al.", "The relaxed crystal is itself among the listed phases, one from Alexandria.", "No moments survive from a start with parallel spins.", "The band gap is indirect, from the zone-boundary point k = (0.5, 0.5, −0.5) to Γ. The least direct gap lies at Γ. Here k is in the reciprocal axes of the conventional cell."]}, "run_times": {"relaxation_and_ground_state": ["The learned potential PET-MAD, first guess at the structure, which DFT may not use (20 atoms): 13 s on 4 vCPUs (AMD EPYC).", "r²SCAN single point, 2 runs (20 atoms, 36 k-points): 10 s and 21 s (spin-polarised) on 4 vCPUs (AMD EPYC).", "r²SCAN single point (20 atoms, 200 k-points): 12 s on 16 vCPUs (AMD EPYC).", "r²SCAN relaxation (20 atoms, 36 k-points, 5 steps): 12 s on 16 vCPUs (AMD EPYC).", "r²SCAN single point with band energies (20 atoms, 36 k-points, bands at 97 k-points): 8 s on 16 vCPUs (AMD EPYC).", "r²SCAN single point with band energies (20 atoms, 36 k-points, bands at 20 k-points): 18 s on 4 vCPUs (AMD EPYC).", "r²SCAN+SOC single point with band energies (20 atoms, 36 k-points, bands at 13 k-points): 16 s on 16 vCPUs (AMD EPYC).", "Together these used 17 vCPU-minutes."]}}